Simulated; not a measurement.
{"formula": "Tl2CuAsO4", "space_group": "P2_1/c", "property": "band gap", "method": {"name": "HSE06, without phonons or spin–orbit coupling, but for the values that name the coupling", "program": "dft", "known_error": "In our tests on 80 compounds of Cu or Ag, HSE06 missed the measured gap by 0.35 eV on average, and was usually too narrow."}, "notes": ["HSE06's band edges were sought on its k-mesh, at points where the ground state's bands lie at or near their edges, and where its own levels pointed to a narrower gap. So a place that symmetry doesn't fix is usually taken from those bands, and is only rough.", "The change that spin–orbit coupling makes to the gap is from HSE06 made self-consistent with it.", "Coordinates of k are in the reciprocal axes of the conventional cell.", "The remaining notes are on the crystal's structure and ground state.", "r²SCAN binds monovalent Cu in oxides too weakly against divalent Cu and the metal, by about 0.1 eV for each Cu atom in our test against measurement. So it makes Cu₂O unstable against CuO and Cu, though the real one is stable."], "structure": {"cell": {"a": 8.648, "b": 5.358, "c": 12.097, "beta": 98.56}, "sites": [["Tl", "4e", 0.0084, 0.2585, 0.3858], ["Tl", "4e", 0.3088, 0.2275, 0.1438], ["Cu", "4e", 0.4895, 0.1953, 0.9194], ["As", "4e", 0.2862, 0.7585, 0.3708], ["O", "4e", 0.101, 0.6606, 0.8191], ["O", "4e", 0.3006, 0.0589, 0.8504], ["O", "4e", 0.3188, 0.6822, 0.0112], ["O", "4e", 0.4188, 0.5876, 0.8071]], "relaxed_in": "r²SCAN", "starting_structure": "a calculated one from the Materials Project"}, "values": {"band_gap_eV": 2.48, "gap_type": "indirect", "valence_top_at": "zone-boundary point k = (0.5, 0, 0)", "conduction_bottom_at": "near k = (0.49, 0.36, −0.08)", "least_direct_gap_eV": 2.54, "least_direct_gap_at": "near k = (0.5, 0.33, 0)", "band_gap_with_spin_orbit_eV": 2.38, "least_direct_gap_with_spin_orbit_eV": 2.44}, "ground_state": {"method": "r²SCAN", "program": "dft", "energy_above_hull_meV_per_atom": 19, "band_gap_eV": 1.5, "band_gap_with_spin_orbit_eV": 1.41, "magnetic_order": "none"}, "run_times": {"this_property": ["HSE06 single point with band energies (32 atoms, 32 k-points, bands at 6 k-points): 94 s on 32 vCPUs (Intel Xeon).", "HSE06 single point with band energies (32 atoms, 8 k-points, bands at 2 k-points): 26 s on 16 vCPUs (AMD EPYC).", "HSE06+SOC single point with band energies (32 atoms, 8 k-points, bands at 2 k-points): 4.2 min on 32 vCPUs (Intel Xeon).", "Together these used 3.2 vCPU-hours."]}}